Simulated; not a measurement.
{"formula": "LiSr2CeSe4", "space_group": "P2/m", "property": "orbital make-up of the electronic states", "method": {"name": "r²SCAN+rVV10, with Löwdin's projections of the states", "program": "our DFT code", "known_error": "In our tests on 61 crystals, our DFT code and VASP agreed within 0.05 eV on a centre and 1 point on a share nine times in ten, but another choice of orbitals often changes a share by 10 to 60% of itself, and typically moves a centre by 0.1 eV, or by 0.3 for an early metal's d and 0.7 for a metal's p."}, "notes": ["Our DFT code projects the states on free atoms' orbitals, made orthogonal by Löwdin's method, and our own script averages over energy, so counts and shares are approximate.", "A shell's centre is the mean energy of the middle 80% of its filled states, over all its element's atoms, and its marks are the means around their 10% and 90% points. Its count includes its share of the bonds, so a formally empty shell has one too.", "Energies are from the valence-band top, and states are counted down to −12 eV, or −17 for Ce 5d and Se 4p. A shell may have gaps between its marks, so its centre is a mean and needn't be a level. Weight in a distant band can pull a mark far out, and the centre too.", "The shares of the highest filled and the lowest empty state are means over any states that are degenerate with them. Those within 0.3 eV can differ, since a flatter band nearby can outweigh that state.", "The rest of the states lies in shells that aren't named, such as most elements' outer s, or in no orbital, as between the atoms. Most metals' empty p shells aren't projected on, so their neighbours' counts and shares take in part of that weight.", "The empty d shell of Sr is projected on for the shares, and not for the counts.", "The d shells of Sr and Ce are wide enough to take in part of the neighbours' states, so their weight in the filled states can be too high.", "These states are calculated without spin–orbit coupling, which would split Ce 4f and Se 4p.", "The remaining notes are on the crystal's structure and ground state.", "r²SCAN leaves the 4f electron of trivalent Ce at the Fermi level, which can make an insulator a metal. A partly filled 4f shell has several states in r²SCAN, and a calculation can end in one that is up to 0.1 eV per atom above the lowest.", "Beside the open 4f shell of trivalent Ce, Eu or Yb, the gap in r²SCAN+rVV10 usually opens at the 4f levels, and was 4 to 8 times too narrow in our tests on five oxides.", "r²SCAN+rVV10 can choose the wrong magnetic order, or give one to a crystal that really has none."], "caution": "The crystal's structure or ground state is in some doubt; see the notes after the results.", "values": {"filled_shells": {"Ce 5d": {"electrons_per_atom": 1.8, "centre_eV": null, "lower_mark_eV": null, "upper_mark_eV": -2.2}, "Ce 4f": {"electrons_per_atom": 1.2, "centre_eV": -0.24, "lower_mark_eV": -2.1, "upper_mark_eV": 0.0}, "Se 4p": {"electrons_per_atom": 5.1, "centre_eV": -2.59, "lower_mark_eV": -3.7, "upper_mark_eV": -1.7}}, "shares_within_0.3_eV_of_the_valence_band_top_percent": {"Ce 4f": 99}, "shares_within_0.3_eV_of_the_conduction_band_bottom_percent": {"Ce 5d": 48, "Sr 4d": 28, "Ce 4f": 19, "Se 4p": 2, "the rest": 3}, "shares_of_the_highest_filled_state_percent": {"Ce 4f": 100}, "shares_of_the_lowest_empty_state_percent": {"Ce 5d": 56, "Sr 4d": 40, "Se 4p": 1, "the rest": 3}}, "structure": {"cell": {"a": 7.357, "b": 4.334, "c": 7.426, "beta": 108.96}, "sites": [["Li", "1a", 0, 0, 0], ["Sr", "1f", 0, 0.5, 0.5], ["Sr", "1g", 0.5, 0, 0.5], ["Ce", "1e", 0.5, 0.5, 0], ["Se", "2m", 0.2514, 0, 0.7647], ["Se", "2n", 0.2482, 0.5, 0.237]], "relaxed_in": "r²SCAN+rVV10", "starting_structure": "a calculated one from the Alexandria database"}, "ground_state": {"method": "r²SCAN+rVV10", "program": "our DFT code", "energy_above_hull_meV_per_atom": 50, "magnetic_order": "antiferromagnetic", "kind_of_order_is_decided_in_this_method": false}, "notes_on_the_results": {"notes": ["Part of Ce 5d lies far down, among the s bands, which pull its lower mark down to −11.7 eV, and can pull its centre too, which comes out at −3.86 eV, so neither is given as a value.", "The remaining notes are on the crystal's structure and ground state.", "The magnetic order is undecided, since the states that were compared may fill their orbitals differently."]}, "run_times": {"this_property": ["Our DFT code, r²SCAN+rVV10 single point with density of states, 2 runs (16 atoms, 84 k-points, 416-point k-mesh for the density of states, spin-polarised): 2.3 to 2.9 min each on 16 vCPUs (Intel Xeon).", "Of these, the runs added for the analysis of the shells (methods run: r²SCAN+rVV10) used 46 vCPU-minutes.", "Of these, the runs added for the analysis of the band edges (methods run: r²SCAN+rVV10) used 37 vCPU-minutes.", "A calculation may also rest on runs that weren't added for it."]}}